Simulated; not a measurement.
{"formula": "V2O2F3", "space_group": "P-1", "property": "magnetic ordering temperature, exchange couplings and magnons", "method": {"name": "r²SCAN+U (U = 1 eV on V) fit to collinear orders' energies, with a classical Monte Carlo", "program": "The DFT code and UppASD 6.0.2", "known_error": "On oxides and fluorides with a U it was mostly too low, and came within a quarter of the measured ordering temperature for 7 of 9 in our first test but only 1 of 11 in a second, where it gave 0.1 to 2 times the measured one, and it was far too high for a ferromagnetic iodide."}, "notes": ["The Curie–Weiss temperature is much rougher than an ordering temperature, and can have the wrong sign where couplings compete.", "A coupling's neighbours are the number of such pairs that an atom of its first site has, on average.", "With a U the couplings and magnons may still be too strong. Classical spins order too low, which can hide that in the temperature.", "An element's sites are numbered as they come in the structure.", "The remaining notes are on the crystal's structure and ground state.", "In our tests on five chlorides and bromides, the gap in r²SCAN with a U was up to 1.5 eV too narrow. We have tested no fluoride, whose gap may be several eV too narrow.", "r²SCAN+U can choose the wrong magnetic order, or give one to a crystal that really has none.", "With a U, an order of the d orbitals can distort a crystal far more than it really does."], "caution": "Some of these results are doubtful; see the notes after them.", "structure": {"cell": {"a": 4.674, "b": 5.355, "c": 6.579, "alpha": 102.29, "beta": 109.56, "gamma": 90.17}, "sites": [["V", "2i", 0.0643, 0.2159, 0.1902], ["V", "2i", 0.3929, 0.2809, 0.7957], ["O", "2i", 0.1298, 0.1216, 0.9091], ["O", "2i", 0.2635, 0.6239, 0.9031], ["F", "2i", 0.0907, 0.241, 0.4927], ["F", "2i", 0.3359, 0.5304, 0.2997], ["F", "2i", 0.4531, 0.0405, 0.2932]], "relaxed_in": "r²SCAN+U (U = 1 eV on V)", "starting_structure": "a guess, made by putting other elements into another crystal's structure, and relaxing or resizing it with learned potentials"}, "values": {"curie_temperature_K": null, "mean_field_temperature_K": 196, "curie_weiss_temperature_K": 127, "model_keeps_the_order": true, "magnon_bandwidth_meV": 158, "mean_spins_with_what_they_induce_μB": {"V1": 1.0, "V2": 2.0}, "chief_couplings": [{"pair": "V1–V1", "distance_Å": 2.91, "neighbours": 1, "J_meV": 8.9}, {"pair": "V2–V2", "distance_Å": 3.04, "neighbours": 1, "J_meV": -12.4}, {"pair": "V1–V2", "distance_Å": 3.41, "neighbours": 1, "J_meV": 16.0}, {"pair": "V1–V2", "distance_Å": 3.45, "neighbours": 1, "J_meV": 15.5}, {"pair": "V1–V2", "distance_Å": 3.45, "neighbours": 1, "J_meV": 10.2}, {"pair": "V1–V2", "distance_Å": 3.5, "neighbours": 1, "J_meV": 9.6}]}, "ground_state": {"method": "r²SCAN+U", "program": "dft", "energy_above_hull_meV_per_atom": 8, "magnetic_order": "ferromagnetic"}, "notes_on_the_results": {"notes": ["The couplings are from the energies of collinear orders, with the relaxed crystal held. 28 runs were made, in cells of up to 28 atoms, of which 1 is left out, for moments that changed their sizes or directions. The k-meshes have 60 to 120 points.", "They are fitted to E = −Σ J e·e over pairs of unit vectors, so a positive J favours parallel spins. There are 8 couplings, out to 3.7 Å, which take in those of longer bonds. Of the couplings, 2 are too small to tell from none, and taken as none. The fit has no separate term for one bond within that reach, at 3.68 Å, so its coupling is either missing or taken in by others. The fit misses the energies by 1.2 meV per spin, where those energies span 53 meV per spin. So large a misfit could hide weak couplings that matter, so the results are rough.", "All of one atom's couplings add up to: V1 +60.1, V2 +38.8 meV.", "In the model this order is stable against every small turn, so no spiral, canting or other order lies lower.", "In a classical Monte Carlo (UppASD) it orders at 69 K, against 196 K in mean field. In two directions or three the order has next to no stiffness against a slow twist, since its couplings are weak there, or cancel. The Monte Carlo's figure then rests on what little holds the order together, and on the shape of the sample that was simulated, so it isn't given as a value. Whether and where the real crystal orders would also depend on quantum fluctuations and on the anisotropy, which is left out.", "The magnons are from linear spin-wave theory without anisotropy, and some spins twist almost freely, at least in one direction, so no stiffness is given for the long waves.", "With the same couplings, quantum spins that all had one S would have mean-field and Curie–Weiss temperatures (S + 1)/S times as large as these classical ones. But the model's moments differ in size, and if the real spins do too, no such factor holds.", "The remaining notes are on the crystal's structure and ground state.", "The crystal's relaxation began in space group C2/c with 14 atoms in the primitive cell, and didn't keep that symmetry."]}, "run_times": {"this_property": ["r²SCAN+U single point, 28 runs (spin-polarised): from 15 s (14 atoms, 120 k-points) to 48 s (28 atoms, 72 k-points) on 16 vCPUs (AMD EPYC), summing to 15 min.", "UppASD, classical Heisenberg Monte Carlo temperature scan with the model's ground state and spin waves (4 spins and 10 couplings per cell, supercells of some thousands of spins): 74 s on 16 vCPUs (AMD EPYC).", "Together these used 4.3 vCPU-hours."]}}